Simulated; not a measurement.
{"formula": "LiF", "space_group": "Fm-3m", "property": "infrared spectrum", "method": {"name": "r²SCAN, from the harmonic vibrations at Γ and the Born charges", "program": "dft", "known_error": "In our tests of r²SCAN on 200 measured infrared and Raman lines of 41 crystals, half of the frequencies were within 1.6% and nine in ten within 7%, soft ones worst, but no intensity was compared with a measurement."}, "notes": ["By symmetry, the optical modes are T1u, seen in infrared spectra alone.", "The lines are at their harmonic, transverse frequencies. Stability away from Γ wasn't calculated. Intensities are areas, averaged over directions and for a mole of the formula as it's written. A relative one has the largest as 100. Only the main shares of the kinetic energy are given.", "The remaining notes are on the crystal's structure and ground state.", "The gap of a halide in r²SCAN is typically 25 to 35% too narrow, by our tests."], "caution": "The crystal's structure or ground state is in some doubt; see the notes after the results.", "structure": {"cell": {"a": 3.99}, "sites": [["Li", "4a", 0, 0, 0], ["F", "4b", 0.5, 0.5, 0.5]], "relaxed_in": "r²SCAN", "starting_structure": "a measured one from the Crystallography Open Database"}, "values": {"infrared_active_lines": 1, "strongest_line_cm-1": 319, "its_intensity_km_per_mol": 626, "total_intensity_km_per_mol": 626, "highest_polar_longitudinal_frequency_cm-1": 659, "lines": [{"frequency_cm-1": 319, "symmetry": "T1u", "relative_intensity": 100, "raman_active": false, "kinetic_energy": "Li 73%, F 27%"}]}, "measured": ["The measured highest infrared-active phonon that isn't an LO mode is 306 cm⁻¹, by far-infrared transmission, on a film (quoted by Fuller, thesis, 1965).", "A measured frequency includes anharmonicity, which a harmonic one leaves out, and a mode that the measurement doesn't see can lie higher.", "Measured: zone-centre LO phonon 660 cm⁻¹ (NaCl structure, 298 K, IR reflectivity analysis).", "Measured: zone-centre LO phonon 659 cm⁻¹ (NaCl type)."], "ground_state": {"method": "r²SCAN", "program": "dft", "energy_above_hull_meV_per_atom": 0, "magnetic_order": "none"}, "notes_on_the_results": {"notes": ["The measured lines, matched by symmetry and order, are as quoted by Abou Haibeh and Huberman (arXiv:2311.05107).", "The Born charges, as means over directions and each element's atoms, are 1.04 for Li and −1.04 for F. A flat surface's strongest phonon polariton, at which the permittivity is −1, lies at 569 cm⁻¹.", "The remaining notes are on the crystal's structure and ground state.", "Learned potentials relaxed some other structures of this formula and put them higher, and DFT didn't calculate them, so one may still be lower."]}, "run_times": {"this_property": ["r²SCAN DFPT Γ-point phonons, permittivity and Born charges with their ground state (2 atoms, 8×8×8 k-mesh, further k-points of its own for the field's response): 7 s on 4 vCPUs (Intel Xeon)."]}}